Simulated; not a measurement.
{"formula": "Sc5Mg2Fe2", "space_group": "Cmce", "property": "relaxed structure and formation energy", "method": {"name": "r²SCAN", "program": "dft", "known_error": "On magnetic metals in our tests, it missed measured formation enthalpies by 0.08 eV per atom and volumes by 2% on average. Its competing phases and elements may have used any of our builds. Put on one zero, their energies agreed within 0.13 meV per atom in nine of ten, but about one magnetic run in fifty ended in another state."}, "notes": ["A learned potential took the relaxation's first steps, and DFT finished it. No distortion of lower symmetry was looked for, except any that an order of spins or orbitals brings, so the crystal may be unstable against one.", "The hull is built from a list of measured and predicted phases of these elements, in the same method. Most of those were relaxed by a learned potential and then loosely by DFT, which in a few left the potential's cell as it was.", "In our tests the cohesive energies of 22 transition metals missed by 0.4 eV per atom on average, and a compound carries its elements' errors in proportion.", "The states at the Fermi level are averaged over about 0.1 eV.", "A label such as Sc1 counts that element's sites, in the structure's order.", "The formation energy is relative to hcp Sc (ferromagnetic in r²SCAN, unlike the real metal; the moments lower that metal by about 40 meV per Sc atom), hcp Mg and ferromagnetic bcc Fe.", "Our list of phases has no other structure of this formula, so none was compared.", "r²SCAN puts the magnetic metals Cr, Fe and Co too low in energy beside many of their compounds, so one that has been made can seem unstable, most of all where that element is among its competing phases. In our tests, the formation energies of CoSb, Co₂P, Zr₂Co, HfCo₂, FeGe, FeSi and Cr₃Si lay about 0.1 to 0.2 eV per atom above measured ones, but those of Pt's alloys with Cr or Fe (CrPt₃, FePt, FePt₃ and Fe₃Pt) lay about as far below.", "r²SCAN can give a metal moments that are too large, or that the real one lacks, and can choose the wrong order."], "caution": "Some of these results are doubtful; see the notes after them.", "structure": {"cell": {"a": 17.073, "b": 6.779, "c": 6.755}, "sites": [["Sc", "4a", 0, 0, 0], ["Sc", "16g", 0.1132, 0.1916, 0.3113], ["Mg", "8d", 0.235, 0, 0], ["Fe", "8f", 0, 0.1116, 0.6102]], "relaxed_in": "r²SCAN", "before_relaxation": {"source": "a calculated one from the Alexandria database", "space_group": "Cmce", "cell": {"a": 16.926, "b": 6.711, "c": 6.706}, "sites": [["Sc", "4a", 0, 0, 0], ["Sc", "16g", 0.1097, 0.1882, 0.3138], ["Mg", "8d", 0.2344, 0, 0], ["Fe", "8f", 0, 0.1115, 0.6116]]}}, "values": {"formation_energy_eV_per_atom": 0.034, "energy_above_hull_meV_per_atom": 107, "cohesive_energy_eV_per_atom": 3.62, "band_gap_eV": 0.0, "states_at_fermi_level_per_eV_per_atom": 0.7, "unenhanced_sommerfeld_coefficient_mJ_per_K2_per_mol_of_atoms": 1.64, "density_g_per_cm3": 3.27, "volume_Å3_per_atom": 21.72, "magnetic_order": "ferromagnetic", "kind_of_order_is_decided_in_this_method": false, "net_moment_μB_per_formula_unit": 1.53, "dimensions_of_bonding": 3, "is_polar": false, "nearest_neighbours_Å": {"Fe–Fe": 2.12, "Sc–Fe": 2.71, "Sc–Mg": 3.17}, "neighbours": {"Sc1": "4 Fe at 2.74 Å and 8 Sc (4 at 3.12 and 4 at 3.14 Å) [cuboctahedron]", "Sc2": "3 Fe (1 at 2.71, 1 at 2.85 and 1 at 2.87 Å), 7 Sc at 3.12 to 3.64 Å and 3 Mg (1 at 3.17, 1 at 3.21 and 1 at 3.23 Å)", "Mg": "6 Sc (2 at 3.17, 2 at 3.21 and 2 at 3.23 Å) and 4 Mg (2 at 3.42 and 2 at 3.43 Å)", "Fe": "1 Fe at 2.12 Å and 8 Sc at 2.71 to 2.87 Å"}, "lowest_mixture_of_other_formulas": [{"formula": "Sc4Mg3", "space_group": "I4/mmm", "share_of_atoms": 0.518, "formation_energy_eV_per_atom": -0.036, "structure_is_from": "Alexandria"}, {"formula": "ScFe2", "space_group": "Fd-3m", "share_of_atoms": 0.333, "formation_energy_eV_per_atom": -0.164, "structure_is_from": "the Materials Project"}, {"formula": "Sc", "share_of_atoms": 0.148}], "energy_above_that_mixture_meV_per_atom": 107}, "notes_on_the_results": {"notes": ["The magnetic order is undecided, since the lowest states are too close to rank with confidence."]}, "run_times": {"relaxation_and_ground_state": ["The learned potential PET-OMat, first guess at the structure, which DFT may not use (18 atoms): 11 s on 4 vCPUs (AMD EPYC).", "r²SCAN single point, 2 runs (18 atoms): 70 s (120 k-points, light settings) and 79 s (36 k-points, spin-polarised) on 4 vCPUs (Intel Xeon).", "r²SCAN single point, 22 runs (spin-polarised): from 10 s (18 atoms, 144 k-points, light settings) to 2.4 min (36 atoms, 64 k-points, light settings) on 16 vCPUs, summing to 18 min.", "r²SCAN relaxation (18 atoms, 120 k-points, spin-polarised, 6 steps): 82 s on 16 vCPUs (Intel Xeon).", "r²SCAN single point (18 atoms, 120 k-points, spin-polarised, light settings): 46 s on 16 vCPUs (Intel Xeon).", "r²SCAN single point with band energies (18 atoms, 240 k-points, bands at 118 k-points, spin-polarised): 36 s on 16 vCPUs (AMD EPYC).", "Together these used 5.7 vCPU-hours."]}}